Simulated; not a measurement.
{"formula": "Ni5Zn6", "space_group": "Immm", "property": "orbital make-up of the electronic states", "method": {"name": "r²SCAN, with Löwdin's projections of the states", "program": "our DFT code", "known_error": "In our tests on 61 crystals, our DFT code and VASP agreed within 0.05 eV on a centre and 1 point on a share nine times in ten, but another choice of orbitals often changes a share by 10 to 60% of itself, and typically moves a centre by 0.1 eV, or by 0.3 for an early metal's d and 0.7 for a metal's p."}, "notes": ["Our DFT code projects the states on free atoms' orbitals, made orthogonal by Löwdin's method, and our own script averages over energy, so counts and shares are approximate.", "A shell's centre is the mean energy of the middle 80% of its filled states, over all its element's atoms, and its marks are the means around their 10% and 90% points. Its count includes its share of the bonds, so a formally empty shell has one too.", "In our tests against measurement (in arXiv:1505.05245 and arXiv:2007.11150), r²SCAN put the d states of Zn and Cd 1.6 to 3.2 eV too high.", "Energies are from the Fermi level, and states are counted down to −12 eV, or −17 for Zn 3d. A shell may have gaps between its marks, so its centre is a mean and needn't be a level. Weight in a distant band can pull a mark far out, and the centre too.", "Densities of states are of both spins, and are converged to about 5%, except beside narrow peaks and in dips. Those at the Fermi level are averaged over about 0.1 eV, so beside a steep edge they take in its tail."], "caution": "Some of these results are doubtful; see the notes after them.", "structure": {"cell": {"a": 4.024, "b": 5.58, "c": 12.017}, "sites": [["Ni", "2a", 0, 0, 0], ["Ni", "4i", 0, 0, 0.3235], ["Ni", "4j", 0.5, 0, 0.1614], ["Zn", "4h", 0, 0.2302, 0.5], ["Zn", "8l", 0, 0.2619, 0.1602]], "relaxed_in": "r²SCAN", "starting_structure": "a calculated one from the Alexandria database"}, "values": {"filled_shells": {"Ni 3d": {"electrons_per_atom": 9.1, "centre_eV": -1.82, "lower_mark_eV": -3.4, "upper_mark_eV": -1.0}, "Zn 3d": {"electrons_per_atom": 10.0, "centre_eV": -7.38, "lower_mark_eV": -7.9, "upper_mark_eV": -6.8}}, "states_at_the_fermi_level_per_eV_per_atom": 0.46, "mean_states_per_eV_per_atom_in_ranges_from_the_fermi_level": {"−1.5 to 0 eV": 1.25, "−0.3 to 0 eV": 0.39, "0 to 0.3 eV": 0.45, "0 to 1.5 eV": 0.35}, "shares_at_the_fermi_level_percent": {"Ni 3d": 58, "Zn 3d": 1, "the rest": 41}, "states_at_the_fermi_level_per_eV_per_atom_of_its_element": {"Ni 3d": 0.58, "Zn 3d": 0.01}}, "ground_state": {"method": "r²SCAN", "program": "our DFT code", "energy_above_hull_meV_per_atom": 36, "magnetic_order": "none"}, "notes_on_the_results": {"notes": ["Within 1.5 eV of the Fermi level the density of states, per eV and atom and averaged over about 0.1 eV, is highest (3.10) at −1.20 eV. It stays above half of that from −2.48 to −1.02 eV, which reaches beyond those 1.5 eV. Within 1.5 eV of the Fermi level it is lowest (0.25) at the upper end of that range.", "The rest of the states lies in shells that aren't named, such as most elements' outer s, or in no orbital, as between the atoms. At the Fermi level it is so large that the named shells are a poor description. Most metals' empty p shells aren't projected on, so their neighbours' counts and shares take in part of that weight."]}, "run_times": {"this_property": ["Our DFT code, r²SCAN single point with density of states (11 atoms, 9×9×9 k-mesh, 17×17×17 k-mesh for the density of states): 35 s on 16 vCPUs (AMD EPYC)."]}}